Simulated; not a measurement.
{"material": "amorphous Si₂N₂O", "defect": "Ag in place of Si", "method": "These results are calculated by density functional theory, in the hybrid HSE06 unless a key names another functional. The film is modelled by 6 periodic cells, with no surface, which were chosen from 32 for a low energy, a wide gap and few dangling bonds. First the learned potential PET-MAD-S 1.6 quenched 1 from the melt at about 60 K/ps, with springs to keep hot anions from pairing; learned NEP potentials quenched 5 from the melt at about 4 K/ps and a chosen density, with springs against gas molecules, and the learned PET-MAD-S 1.6 annealed those. r²SCAN then aged each by keeping whichever of over 100 local disturbances lowered it, and r²SCAN+rVV10 relaxed it to zero stress. Plain r²SCAN then relaxed its atoms once more. Each site is a random Si atom of a cell. The film only relaxes about the defect, and isn't melted or annealed with it, so an impurity that was there during growth may be bonded otherwise. Our plane-wave PAW DFT code relaxed each charge at fixed volume and spin, first in r²SCAN (500 eV) from distorted starts and from the neighbouring charges' structures, and then in HSE06 (450 eV) from the best of those, at the k-point (¼, ¼, ¼), with Γ too for the band edges. Spin–orbit coupling and zero-point motion are left out. Charged cells have Kumagai and Oba's correction, and vertical levels that of Gake et al., both in our own code, with the film's dielectric constants from perturbation theory in r²SCAN, at Γ in one to three of its cells.", "known_error": "In our tests, mostly on vacancies, H and main-group guests in oxides and nitrides, a site's thermodynamic level in HSE06 moved by 0.05 eV in VASP at the same structures (root mean square), by 0.2 in a cell four times as large, and by 0.2 with 60% more starts, which moved a mean of six sites by 0.1. Most hardly moved, and a few by 1 eV or more. Those starts moved HSE06's vertical levels by 0.4 eV, and formation energies in both HSE06 and r²SCAN by 0.2, apart from two sites in Si₃N₄. Where we compared them, HSE06's gaps of such cells lay from about 1.5 eV under measured ones (SiO₂ and AlN) to about 1 over (Nb₂O₅), so whether a level near an edge is in a real film's gap isn't settled.", "check_against_measurements": "We found no measured level of an identified defect in an amorphous nitride. In HSE06, eleven vertical levels in amorphous oxides were 0.9 eV from measured absorption, photoemission and detrapping energies (root mean square), which misses our bar of 0.6, though an absorption also has the attraction that these leave out. The error in a change was 1.2 eV, against 2.1 for predicting none. HSE06's thermodynamic levels in two silicate glasses failed against redox potentials in melts: under 80% of pairs were in order, and changes were worse than predicting none. A melt compensates each charge and these cells don't, and the errors follow the defect's charge, by about 1 eV for each unit.", "definitions": "A level is the Fermi level at which two relaxed charges are equal in energy, whatever barrier lies between them. A vertical level keeps the atoms of its first charge, and has no attraction between electron and hole. Each method's edges are its own highest filled and lowest empty levels of the same cell with nothing added. They can be tail states, and they and the film's own traps can lie on the miscoordinated atoms that a fast quench leaves. U is the level at which a charge gains an electron less that at which it loses one. It is given only at sites where every carrier is on or beside the defect, and the spin on the Ag changes in both steps with no bond between anions made or broken, so its mean needn't be the difference of the mean levels. A carrier counts as spread if under about half of it lies in a sphere of 15 atoms' volume. So small a cell can't hold a shallow, hydrogen-like state. A state with no unpaired electron is spin-restricted. Each method has its own state of each charge, which is the lowest that it found, except that one with a spread carrier has to be 0.7 eV lower to count, and one with a carrier trapped elsewhere 0.5 eV. Charges that weren't tried can be lower, as the film itself can trap further carriers. A bond is any contact within 0.45 Å of the covalent radii's sum that no third atom bridges at over 80°. Formation energies have the Fermi level at the method's own valence edge, and exchange atoms with fcc Ag and Si. They leave out what the glass itself gained, where undoing the defect shows a gain. If the Ag held all the change, its formal valence would be the charge plus 4. An atom's spin or share is that in its Voronoi cell.", "charges_tried": ["0", "−1", "−2"], "charges_left_out_as_too_large_for_the_cell": ["−3"], "site": "3 of 6", "place_angstrom": [8.68, 0.1, 9.11], "bonds_of_the_Si_that_was_there_in_r2scan": "N at 1.68, N at 1.71, N at 1.72, N at 1.75 Å", "the_host_cells_atoms_by_number_of_bonds_in_r2scan": {"N": {"2": 1, "3": 42, "4": 1}, "O": {"2": 22}, "Si": {"4": 44}}, "structure_before_relaxing_made_from_the_r2scan_host": {"lattice_angstrom": [[10.882, 0.043, 0.028], [0.043, 10.531, -0.112], [0.028, -0.112, 10.928]], "positions_angstrom": {"N1": [3.54, 1.75, 7.59], "N2": [4.37, 1.35, 4.31], "N3": [6.91, 5.54, 5.62], "N4": [8.77, 7.48, 9.7], "N5": [7.25, 0.51, 3.97], "N6": [9.35, 7.92, 1.51], "N7": [2.83, 6.59, 3.69], "N8": [6.58, 8.0, 3.61], "N9": [4.87, 3.47, 5.88], "N10": [1.33, 0.74, 10.61], "N11": [2.66, 8.43, 6.0], "N12": [3.5, 10.51, 1.54], "N13": [9.22, 5.3, 0.28], "N14": [0.47, 10.29, 5.78], "N15": [8.69, 10.05, 10.65], "N16": [6.85, 6.48, 1.31], "N17": [10.92, 7.11, 3.71], "N18": [3.89, 5.09, 1.37], "N19": [2.04, 6.16, 10.32], "N20": [1.95, 9.88, 8.11], "N21": [6.34, 1.31, 6.62], "N22": [5.47, 5.63, 9.98], "N23": [1.88, 7.98, 1.6], "N24": [10.77, 5.55, 8.6], "N25": [2.93, 4.0, 3.85], "N26": [4.69, 7.68, 1.34], "N27": [8.09, 1.67, 8.77], "N28": [4.8, 7.43, 5.56], "N29": [6.72, 2.89, 4.08], "N30": [7.58, 9.65, 8.17], "N31": [2.05, 2.85, 5.73], "N32": [10.25, -0.04, 8.55], "N33": [5.35, 5.42, 3.75], "N34": [8.02, 5.11, 8.52], "N35": [9.54, 5.86, 6.01], "N36": [0.86, 2.49, 1.92], "N37": [0.3, 8.65, 10.29], "N38": [3.69, 9.12, 3.49], "N39": [1.55, 3.73, 10.6], "N40": [7.3, 3.44, 10.73], "N41": [10.88, 4.27, 4.09], "N42": [4.73, 9.72, 7.41], "N43": [5.84, 3.13, 8.7], "N44": [8.96, 3.05, 2.29], "O45": [6.29, 0.71, 10.39], "O46": [0.34, 7.77, 7.07], "O47": [1.95, 0.72, 3.89], "O48": [6.03, 8.27, 9.91], "O49": [2.86, 8.91, 10.51], "O50": [10.34, 1.63, 4.09], "O51": [3.95, 7.26, 8.25], "O52": [1.28, 5.48, 6.0], "O53": [9.19, 1.22, 6.46], "O54": [0.64, 2.01, 7.7], "O55": [7.22, 1.41, 1.57], "O56": [8.78, 5.78, 3.1], "O57": [8.95, 8.87, 4.18], "O58": [8.04, 3.49, 6.53], "O59": [10.03, 2.57, 10.71], "O60": [1.28, 5.42, 1.89], "O61": [6.84, 9.31, 5.75], "O62": [6.55, 7.17, 7.9], "O63": [6.74, 9.43, 1.44], "O64": [3.84, 0.51, 9.84], "O65": [0.08, 9.72, 2.98], "O66": [2.2, 4.15, 8.12], "Si67": [9.97, 5.73, 4.25], "Si68": [1.35, 4.88, 9.32], "Si69": [1.69, 7.78, 10.83], "Si70": [1.44, 6.79, 2.74], "Si71": [4.1, 8.18, 6.9], "Si72": [7.39, 8.16, 8.93], "Si73": [6.05, 1.45, 4.75], "Si74": [6.26, 7.97, 1.94], "Si75": [8.14, 5.13, 6.73], "Si76": [8.88, 3.58, 0.58], "Si77": [2.27, 5.05, 0.65], "Si78": [10.57, 2.9, 3.01], "Si79": [2.83, 0.15, 0.1], "Si80": [5.19, 6.1, 0.76], "Si81": [2.08, 2.7, 7.38], "Si82": [3.43, 8.73, 1.81], "Si83": [6.05, 4.27, 4.82], "Si84": [6.04, 6.73, 4.68], "Si85": [7.97, 2.02, 7.12], "Si86": [0.76, 10.09, 9.39], "Si87": [3.78, 5.25, 3.12], "Si88": [1.28, 9.05, 6.69], "Si89": [0.08, 6.16, 6.92], "Si90": [3.43, 7.88, 4.6], "Si91": [3.47, 0.17, 8.29], "Si92": [5.33, 7.04, 9.05], "Si93": [7.73, 2.02, 2.98], "Si94": [10.62, 0.82, 7.11], "Si95": [6.78, 2.12, 9.77], "Si96": [1.5, 4.24, 4.89], "Si97": [6.36, 10.09, 7.05], "Si98": [6.67, 4.49, 9.46], "Si99": [7.17, 0.12, 0.64], "Si100": [3.39, 0.25, 3.37], "Si101": [0.43, 0.3, 4.22], "Si102": [3.54, 2.79, 4.89], "Si103": [10.03, 8.44, 3.06], "Si104": [8.55, 6.32, 1.54], "Si105": [0.7, 2.42, 0.31], "Si106": [5.05, 2.54, 7.3], "Si107": [9.27, 5.8, 9.52], "Si108": [9.56, 8.53, 10.86], "Si109": [7.42, 9.37, 4.25], "Ag110": [8.68, 0.1, 9.11]}}, "gap_in_hse06_ev": 4.23, "gap_in_r2scan_ev": 3.28, "levels": [{"charges": "0/−1", "above_valence_edge_in_hse06_ev": 0.69, "below_conduction_edge_in_hse06_ev": 3.55, "above_valence_edge_in_r2scan_ev": 0.07, "notes_on_hse06": ["Here a carrier lies mainly on the film's atoms beyond the defect's first neighbours at charge 0, in a trap that the film has anyway or that the defect made."]}, {"charges": "−1/−2", "above_valence_edge_in_hse06_ev": 1.01, "below_conduction_edge_in_hse06_ev": 3.23, "above_valence_edge_in_r2scan_ev": 0.64}], "vertical_levels": [{"from_charge": "−1", "to_charge": "−2", "above_valence_edge_in_hse06_ev": 1.98, "below_conduction_edge_in_hse06_ev": 2.25}], "states_in_hse06": [{"charge": "0", "unpaired_electrons": 1, "carriers": "some trapped elsewhere in the film", "lowest_of_the_charges_tried_at_fermi_levels": "below 0.69 eV", "formation_energy_in_r2scan_ev": 10.16, "bonds_of_the_added_Ag": "N at 2.00, N at 2.02, N at 2.06, N at 2.12 Å", "atoms_with_most_spin": [{"atom": "N36", "spin": -0.83, "from_the_added_atom_angstrom": 4.9, "bonds": "Si at 1.71, Si at 1.72 Å"}, {"atom": "Ag110", "spin": 0.6}, {"atom": "N32", "spin": 0.37, "from_the_added_atom_angstrom": 2.0, "bonds": "Si at 1.67, Si at 1.69, Ag at 2.02 Å"}, {"atom": "N30", "spin": 0.35, "from_the_added_atom_angstrom": 2.1, "bonds": "Si at 1.67, Si at 1.68, Ag at 2.12 Å"}], "other_minima": [{"uncorrected_energy_over_this_in_hse06_ev": 0.0, "unpaired_electrons": 3}], "unpaired_electrons_tried_in_either_method": [1, 3], "starts": {"HSE06": 7, "r²SCAN": 18}, "largest_force_ev_per_angstrom": 0.024, "relaxed_positions_of_atoms_that_moved_over_0.15_angstrom": {"N6": [9.42, 7.79, 1.57], "N15": [8.74, 9.94, 11.17], "N27": [8.07, 2.01, 8.61], "N32": [10.44, -0.2, 8.39], "O50": [10.37, 1.54, 3.96], "O55": [7.0, 1.48, 1.58], "O58": [8.04, 3.53, 6.36], "O63": [6.5, 9.51, 1.52], "Ag110": [8.83, 0.37, 9.46]}}, {"charge": "−1", "unpaired_electrons": 0, "carriers": "on or beside the defect", "lowest_of_the_charges_tried_at_fermi_levels": "above 0.69 eV and below 1.01 eV", "formation_energy_in_r2scan_ev": 10.24, "correction_included_in_hse06_ev": 0.12, "bonds_of_the_added_Ag": "N at 1.93, N at 1.98, N at 2.06, N at 2.27, O at 2.44 Å", "other_minima": [{"uncorrected_energy_over_this_in_hse06_ev": 0.02, "unpaired_electrons": 2}], "unpaired_electrons_tried_in_either_method": [0, 2], "starts": {"HSE06": 2, "r²SCAN": 17}, "largest_force_ev_per_angstrom": 0.04, "relaxed_positions_of_atoms_that_moved_over_0.15_angstrom": {"N15": [8.77, 9.93, 11.11], "N27": [8.11, 2.03, 8.6], "N32": [10.38, -0.12, 8.48], "O45": [6.48, 0.73, 10.35], "O55": [7.04, 1.46, 1.61], "O58": [8.03, 3.53, 6.37], "O63": [6.56, 9.48, 1.52], "Si72": [7.45, 8.3, 8.94], "Si85": [7.99, 2.05, 6.97], "Ag110": [8.8, 0.55, 9.62]}}, {"charge": "−2", "unpaired_electrons": 1, "carriers": "on or beside the defect", "lowest_of_the_charges_tried_at_fermi_levels": "above 1.01 eV", "formation_energy_in_r2scan_ev": 10.88, "correction_included_in_hse06_ev": 0.73, "bonds_of_the_added_Ag": "N at 2.01, N at 2.08, N at 2.19, N at 2.22 Å", "atoms_with_most_spin": [{"atom": "Ag110", "spin": 0.37}, {"atom": "N30", "spin": 0.23, "from_the_added_atom_angstrom": 2.2, "bonds": "Si at 1.66, Si at 1.66, Ag at 2.22 Å"}, {"atom": "N27", "spin": 0.2, "from_the_added_atom_angstrom": 2.0, "bonds": "Si at 1.62, Si at 1.67, Ag at 2.01 Å"}], "unpaired_electrons_tried_in_either_method": [1], "starts": {"HSE06": 1, "r²SCAN": 13}, "largest_force_ev_per_angstrom": 0.053, "relaxed_positions_of_atoms_that_moved_over_0.15_angstrom": {"N6": [9.44, 7.8, 1.55], "N15": [8.73, 9.94, 11.14], "N20": [2.15, 9.78, 8.17], "N27": [8.06, 2.04, 8.63], "N30": [7.62, 9.8, 8.21], "N32": [10.55, -0.39, 8.22], "O55": [7.03, 1.47, 1.6], "O58": [8.01, 3.54, 6.37], "O62": [6.66, 7.28, 7.94], "O63": [6.52, 9.52, 1.53], "Si72": [7.48, 8.33, 8.97], "Ag110": [9.01, 0.49, 9.5]}}]}